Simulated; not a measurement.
{"series": "On the (10-14) face of a dichloride of the CdCl₂ type, BBr₃ hands one Br to a metal atom, and leaves with one of the surface's halogen atoms", "what_changes": "the compound", "about": "These values are gathered from the members' own records, and the series may have further members that aren't given here. A pair of members is compared in the methods that have both. The methods disagree on it if two put it in opposite orders, each by more than any stated margin, and it's otherwise too close to tell if one is within that margin. Signs are counted likewise. A percentage is null where the mean size is within the margin. Agreement between methods doesn't show that they're right.", "quantities": [{"quantity": "the adsorption energy, in eV", "methods_and_checks": ["A model of a step in thermal atomic layer etching. Materials and reagents are varied systematically, so this pair needn't be a known or workable etch. A star marks what is bound to the surface. Each gas is the one written molecule, though some would condense or form dimers, as those of Al and Ga do strongly. Plane-wave PAW DFT on slabs in the DFT code, with no zero-point terms. A learned potential proposed the structures, r²SCAN+rVV10 converged them, and any other method is a single point on those. This sort missed our check against the temperatures at which chlorosilanes begin to exchange Cl for F on fluoride powders, which tests only an order. Over 14 cases, the path's highest point over the free reagent in r²SCAN+rVV10 put 16 of 22 like pairs (73%) in the measured order, where the mark was 75% and chance gives 50%. No other reagent or sort of surface was tested. Si(CH₃)₄, which doesn't react, lay above SiCl₄ on 5 of the 5 fluorides that have both values, where the mark was 5 of 6. No single step's measured barrier was found. RPBE has no dispersion term, so can put a state that dispersion binds, as it does a large adsorbed molecule, far too high. The methods' agreement is therefore also counted without it. A search with twice the effort and another seed led DFT to a highest saddle or a product over 0.1 eV lower in 8 of 28 repeated cases (by up to 1.19 eV), and to another sort of outcome in 3. On bare oxides alone, it found a lower one in 4 of 7. "], "members": [{"member": "CoCl₂", "note": "Cl* + BBr₃ → Br* + BClBr₂. The gas is bound as an adduct, by its B to the surface's Cl. HSE06-D3(BJ) is less sure here. Its own record lists a doubt.", "r²SCAN+rVV10": -0.74, "HSE06-D3(BJ)": -0.81, "rev-vdW-DF2": -0.66, "RPBE": 0.38}, {"member": "MgCl₂", "note": "Cl* + BBr₃ → Br* + BClBr₂. The gas is bound as an adduct, by its B to the surface's Cl. Its own record lists a doubt.", "r²SCAN+rVV10": -0.67, "HSE06-D3(BJ)": -0.84, "rev-vdW-DF2": -0.55, "RPBE": 0.31, "ωB97M-V": -0.75}, {"member": "NiCl₂", "note": "Cl* + BBr₃ → Br* + BClBr₂. The gas is bound as an adduct, by its B to the surface's Cl. Its own record lists a doubt.", "r²SCAN+rVV10": -0.9, "HSE06-D3(BJ)": -0.95, "rev-vdW-DF2": -0.81, "RPBE": 0.21}], "agreement": {"margin": 0.03, "all methods but RPBE": {"on_each_member's_sign": {"agree": 3, "disagree": 0}, "on_each_pair's_order": {"agree": 2, "disagree": 0, "too_close_to_tell": 1}}, "all methods": {"on_each_member's_sign": {"agree": 0, "disagree": 3}, "on_each_pair's_order": {"agree": 2, "disagree": 1}}, "HSE06-D3(BJ) against r²SCAN+rVV10": {"on_each_member's_sign": {"agree": 3, "disagree": 0}, "on_each_pair's_order": {"agree": 2, "disagree": 0, "too_close_to_tell": 1}, "mean_difference": -0.0967, "mean_absolute_difference_as_percent_of_the_mean_size": 12.6, "mean_absolute_difference_in_changes_between_members_as_percent_of_their_mean_size": 52.2}, "rev-vdW-DF2 against r²SCAN+rVV10": {"on_each_member's_sign": {"agree": 3, "disagree": 0}, "on_each_pair's_order": {"agree": 3, "disagree": 0}, "mean_difference": 0.0967, "mean_absolute_difference_as_percent_of_the_mean_size": 12.6, "mean_absolute_difference_in_changes_between_members_as_percent_of_their_mean_size": 17.4}, "RPBE against r²SCAN+rVV10": {"on_each_member's_sign": {"agree": 0, "disagree": 3}, "on_each_pair's_order": {"agree": 2, "disagree": 1}, "mean_difference": 1.07, "mean_absolute_difference_as_percent_of_the_mean_size": 139.0, "mean_absolute_difference_in_changes_between_members_as_percent_of_their_mean_size": 60.9}}}, {"quantity": "the reaction energy, in eV", "methods_and_checks": ["A model of a step in thermal atomic layer etching. Materials and reagents are varied systematically, so this pair needn't be a known or workable etch. A star marks what is bound to the surface. Each gas is the one written molecule, though some would condense or form dimers, as those of Al and Ga do strongly. Plane-wave PAW DFT on slabs in the DFT code, with no zero-point terms. A learned potential proposed the structures, r²SCAN+rVV10 converged them, and any other method is a single point on those. This sort missed our check against the temperatures at which chlorosilanes begin to exchange Cl for F on fluoride powders, which tests only an order. Over 14 cases, the path's highest point over the free reagent in r²SCAN+rVV10 put 16 of 22 like pairs (73%) in the measured order, where the mark was 75% and chance gives 50%. No other reagent or sort of surface was tested. Si(CH₃)₄, which doesn't react, lay above SiCl₄ on 5 of the 5 fluorides that have both values, where the mark was 5 of 6. No single step's measured barrier was found. RPBE has no dispersion term, so can put a state that dispersion binds, as it does a large adsorbed molecule, far too high. The methods' agreement is therefore also counted without it. A search with twice the effort and another seed led DFT to a highest saddle or a product over 0.1 eV lower in 8 of 28 repeated cases (by up to 1.19 eV), and to another sort of outcome in 3. On bare oxides alone, it found a lower one in 4 of 7. "], "members": [{"member": "CoCl₂", "note": "Cl* + BBr₃ → Br* + BClBr₂. HSE06-D3(BJ) is less sure here. Its own record lists a doubt.", "r²SCAN+rVV10": -0.23, "HSE06-D3(BJ)": -0.26, "rev-vdW-DF2": -0.25, "RPBE": -0.18}, {"member": "MgCl₂", "note": "Cl* + BBr₃ → Br* + BClBr₂. Its own record lists a doubt.", "r²SCAN+rVV10": -0.12, "HSE06-D3(BJ)": -0.17, "rev-vdW-DF2": -0.1, "RPBE": -0.04, "ωB97M-V": -0.14}, {"member": "NiCl₂", "note": "Cl* + BBr₃ → Br* + BClBr₂. Its own record lists a doubt.", "r²SCAN+rVV10": -0.25, "HSE06-D3(BJ)": -0.28, "rev-vdW-DF2": -0.27, "RPBE": -0.2}], "agreement": {"margin": 0.03, "all methods but RPBE": {"on_each_member's_sign": {"agree": 3, "disagree": 0}, "on_each_pair's_order": {"agree": 2, "disagree": 0, "too_close_to_tell": 1}}, "all methods": {"on_each_member's_sign": {"agree": 3, "disagree": 0}, "on_each_pair's_order": {"agree": 2, "disagree": 0, "too_close_to_tell": 1}}, "HSE06-D3(BJ) against r²SCAN+rVV10": {"on_each_member's_sign": {"agree": 3, "disagree": 0}, "on_each_pair's_order": {"agree": 2, "disagree": 0, "too_close_to_tell": 1}, "mean_difference": -0.0367, "mean_absolute_difference_as_percent_of_the_mean_size": 18.3, "mean_absolute_difference_in_changes_between_members_as_percent_of_their_mean_size": 15.4}, "rev-vdW-DF2 against r²SCAN+rVV10": {"on_each_member's_sign": {"agree": 3, "disagree": 0}, "on_each_pair's_order": {"agree": 2, "disagree": 0, "too_close_to_tell": 1}, "mean_difference": -0.00667, "mean_absolute_difference_as_percent_of_the_mean_size": 10.0, "mean_absolute_difference_in_changes_between_members_as_percent_of_their_mean_size": 30.8}, "RPBE against r²SCAN+rVV10": {"on_each_member's_sign": {"agree": 3, "disagree": 0}, "on_each_pair's_order": {"agree": 2, "disagree": 0, "too_close_to_tell": 1}, "mean_difference": 0.06, "mean_absolute_difference_as_percent_of_the_mean_size": 30.0, "mean_absolute_difference_in_changes_between_members_as_percent_of_their_mean_size": 23.1}}}]}